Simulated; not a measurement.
{"formula": "CuZn2F6", "space_group": "P4_2/mnm", "property": "lattice thermal conductivity", "of": {"temperature_K": 300}, "method": {"name": "harmonic phonons by finite displacements in r²SCAN", "program": "Our DFT code for the forces and phonopy 4.13 for the interpolation, with our own scripts for the force constants and sums", "known_error": "In our tests of r²SCAN, 11 of 136 crystals with a measured structure had an imaginary mode, and in 7 crystals whose lowest mode was at 20i to 73i cm⁻¹, VASP's lay within 9 cm⁻¹ of it."}, "notes": ["Its magnetic state has less symmetry than its space group, as has any distortion that comes with it, which can split modes, and where it makes two kinds of one named point, the softer is listed.", "The remaining notes are on the crystal's structure and ground state.", "r²SCAN can choose the wrong magnetic order, or give one to a crystal that really has none."], "caution": "Some of these results are doubtful; see the notes after them.", "structure": {"cell": {"a": 4.616, "c": 9.605}, "sites": [["Cu", "2a", 0, 0, 0], ["Zn", "4e", 0, 0, 0.3324], ["F", "4f", 0.2939, 0.2939, 0], ["F", "8j", 0.3005, 0.3005, 0.3315]], "relaxed_in": "r²SCAN", "starting_structure": "a calculated one from the Alexandria database"}, "values": {"conductivity_W_per_m_K": null}, "ground_state": {"method": "r²SCAN", "program": "our DFT code", "energy_above_hull_meV_per_atom": 20, "magnetic_order": "antiferromagnetic"}, "notes_on_the_results": {"notes": ["No conductivity was calculated, since the Boltzmann equation needs every phonon to be real.", "There are imaginary modes at 3 of the 8 wavevectors that were calculated. The lowest calculated mode is 31i cm⁻¹ at A. It has 76% of its kinetic energy on F and 17% on Zn. F moves furthest. So the crystal would distort at 0 K, unless zero-point motion prevents it. Heat can make such a structure stable, which harmonic phonons can't show.", "The remaining notes are on the crystal's structure and ground state.", "Without a U, the gap in r²SCAN of a compound with moments on an open d shell can be several times too narrow."]}, "run_times": {"this_property": ["Our DFT code, r²SCAN single point, 132 runs (spin-polarised): from 22 s (36 atoms, 64 k-points) to 2.0 min (72 atoms, 32 k-points) on 16 vCPUs (AMD EPYC), summing to 2.0 h.", "Our DFT code, PBEsol+U single point, 2 runs (36 atoms, 24 k-points, spin-polarised): 24 to 44 s each on 4 vCPUs (AMD EPYC).", "Our DFT code, PBEsol+U single point (36 atoms, 90 k-points, spin-polarised): 27 s on 16 vCPUs (AMD EPYC).", "Our DFT code, PBEsol+U search for the lowest filling of the orbitals (36 atoms, 8 k-points, spin-polarised, light settings): 2.0 min on 4 vCPUs (AMD EPYC).", "Our DFT code, PBEsol+U relaxation (36 atoms, 24 k-points, spin-polarised, 5 steps): 17 s on 16 vCPUs (AMD EPYC).", "Our DFT code, PBEsol+U single point with band energies, 2 runs (36 atoms, 90 k-points, spin-polarised): 54 s (bands at 53 k-points) and 58 s (bands at 38 k-points) on 16 vCPUs (AMD EPYC).", "Our DFT code, PBEsol+U DFPT permittivity and Born charges with their ground state (36 atoms, 32 k-points, further k-points of its own for the field's response, spin-polarised): 53 s on 16 vCPUs (AMD EPYC).", "phonopy, phonon spectrum and thermal properties from given force constants (18 atoms): 5 s on 4 vCPUs (AMD EPYC).", "phonopy, phonon density of states from given force constants (18 atoms): 3 s on 4 vCPUs (AMD EPYC).", "Together these used 33 vCPU-hours."]}}